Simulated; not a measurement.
{"formula": "Ca2LaZn2Si2", "space_group": "R-3m", "property": "relaxed structure and formation energy", "method": {"name": "r²SCAN+rVV10", "program": "dft", "known_error": "On layered crystals in our tests, it missed measured formation enthalpies by 0.08 eV per atom and volumes by 1.9% on average."}, "notes": ["A learned potential took the relaxation's first steps, and DFT finished it. No distortion of lower symmetry was looked for, except any that an order of spins or orbitals brings, so the crystal may be unstable against one.", "The hull is built from a list of measured and predicted phases of these elements, in the same method. Most of those were relaxed by a learned potential and then loosely by DFT, which in a few left the potential's cell as it was.", "The states at the Fermi level are averaged over about 0.1 eV.", "Our list of phases has no other structure of this formula, so none was compared."], "values": {"formation_energy_eV_per_atom": -0.536, "energy_above_hull_meV_per_atom": 53, "cohesive_energy_eV_per_atom": 3.63, "band_gap_eV": 0.0, "states_at_fermi_level_per_eV_per_atom": 0.53, "unenhanced_sommerfeld_coefficient_mJ_per_K2_per_mol_of_atoms": 1.24, "density_g_per_cm3": 3.79, "volume_Å3_per_atom": 25.42, "magnetic_order": "none", "dimensions_of_bonding": 2, "is_polar": false, "nearest_neighbours_Å": {"Zn–Si": 2.4, "Ca–Zn": 3.16, "La–Si": 3.24}, "neighbours": {"Ca": "3 Zn at 3.16 Å and 3 Si at 3.17 Å", "La": "6 Si at 3.24 Å and 6 Zn at 3.25 Å", "Zn": "3 Si at 2.40 Å, 3 Ca at 3.16 Å and 3 La at 3.25 Å", "Si": "3 Zn at 2.40 Å, 3 Ca at 3.17 Å and 3 La at 3.24 Å"}, "lowest_mixture_of_other_formulas": [{"formula": "Ca2Si", "space_group": "Pnma", "share_of_atoms": 0.286, "formation_energy_eV_per_atom": -0.555, "structure_is_from": "the Materials Project"}, {"formula": "LaZnSi", "space_group": "P6_3/mmc", "share_of_atoms": 0.286, "formation_energy_eV_per_atom": -0.727, "structure_is_by_analogy": true}, {"formula": "CaLaZn2Si2", "space_group": "P-3m1", "share_of_atoms": 0.286, "formation_energy_eV_per_atom": -0.629, "structure_is_from": "OQMD"}, {"formula": "CaZn2", "space_group": "Imma", "share_of_atoms": 0.143, "formation_energy_eV_per_atom": -0.307, "structure_is_from": "the Materials Project"}], "energy_above_that_mixture_meV_per_atom": 53}, "structure": {"cell": {"a": 4.162, "c": 35.574}, "sites": [["Ca", "6c", 0, 0, 0.119], ["La", "3a", 0, 0, 0], ["Zn", "6c", 0, 0, 0.3946], ["Si", "6c", 0, 0, 0.2724]], "relaxed_in": "r²SCAN+rVV10", "before_relaxation": {"source": "a calculated one from the Alexandria database", "space_group": "R-3m", "cell": {"a": 4.2, "c": 35.448}, "sites": [["Ca", "6c", 0, 0, 0.1192], ["La", "3a", 0, 0, 0], ["Zn", "6c", 0, 0, 0.3949], ["Si", "6c", 0, 0, 0.2729]]}}, "notes_on_the_results": {"notes": ["The strongest bonds, judged by their lengths, form layers, and the shortest contact between those is Ca–Ca at 4.16 Å.", "The formation energy is relative to fcc Ca, double hcp La, hcp Zn and diamond Si.", "No lower state came from starting with parallel spins."]}, "run_times": {"relaxation_and_ground_state": ["The learned potential PET-MAD, first guess at the structure, which DFT may not use (7 atoms): 10 s on 4 vCPUs (AMD EPYC).", "r²SCAN+rVV10 single point, 4 runs (7 atoms): from 6 s (196 k-points, light settings) to 28 s (64 k-points, spin-polarised) on 4 vCPUs (AMD EPYC), summing to 71 s.", "r²SCAN+rVV10 relaxation, 2 runs (7 atoms): 23 s (675 k-points, 5 steps) and 29 s (338 k-points, 8 steps) on 16 vCPUs (AMD EPYC).", "r²SCAN+rVV10 single point with band energies (7 atoms, 338 k-points, bands at 144 k-points): 5 s on 16 vCPUs (AMD EPYC).", "Together these used 21 vCPU-minutes."]}}